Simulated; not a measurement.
{"material": "amorphous Sc₂Ti₂O₇ on GaN", "family": "amorphous insulators on GaN and silicon carbide", "design": {"channel": "GaN", "host": "Ti", "guest": "Sc", "share": 0.5, "nitrogen": 0}, "what": "one periodic stack of amorphous Sc₂Ti₂O₇ and GaN(0001), with two interfaces", "formula": "Ga120Sc20Ti20H18N120O79", "method": "Quenched from the melt with the learned potential PET-MAD, and partly relaxed in r²SCAN with the channel's inner planes held. The barriers use this stack's line-up, HSE06 edges for the channel, and dielectric-dependent PBE0 edges for the vibrating glass. The channel is two mirrored halves, whose backs are capped with hydrogen and face each other across a gap.", "check_against_measurements": {"summary": "Barriers for holes were compared with 18 photoemission values from three groups, mostly of simple oxides on GaN. A change of insulator within one group's values was 0.63 eV off, against 1.03 eV for predicting no change, but among the metal oxides alone it was hardly better than predicting no change. Barriers for electrons failed the same check (1.6 eV off, no better than no change), and oxynitrides, the interface's own dipole and the other properties are unchecked.", "properties": {"barrier for holes": {"bar": "missed, with an error in a change of 0.63 eV, where 0.5 was allowed and predicting no change gives 1.03", "least_change_taken_as_resolved": "0.65 eV"}}, "failed": {"barrier for electrons": "an error in a change of 1.63 eV, against a bar of 0.50 and 1.60 for predicting no change"}}, "known_limit": "Against 12 measured cases on GaN and SiC, ten of this method's conduction edges were within about 0.8 eV, as often high as low. MgO's was about 3 eV too low, and that of an oxide of Al and Ti 1.5 eV too high. So a change in the barrier for electrons between insulators was no better than predicting none.", "caveats": ["By our own rule, a cell is partly crystallised if its cations' strongest Bragg peak is over half a perfect crystal's. Glassy ones have 0.15 to 0.4 of it, and some lie between.", "The hybrid's gaps of these glasses can miss those of real films by about 2 eV either way. Silica's is 9.9 eV against a measured 8.9 (Afanas'ev and Stesmans, 2000), and MgO's barriers on GaN are 2.3 eV for holes and 0.1 for electrons, against a measured 1.2 and 2.8 (Supardan and colleagues, 2019)."], "against_photoemission": "This very pair wasn't compared. In the check's TiO₂ on GaN, the insulator's conduction edge over the channel's valence edge is 0.53 eV above one group's measured value, and the barrier for holes is 0.34 eV above one group's measured value. This design may miss by another amount.", "quench_ps": 14.1, "partly_crystallised": false, "strongest_bragg_peak_of_the_cations": 0.233, "barriers_ev": {"electrons": 0.791, "holes": 1.139}, "r2scan_gap_at_one_k_point_ev": 2.248, "largest_force_left_ev_angstrom": 0.109, "structure_from_learned_potential": {"lattice_angstrom": [[9.567, 5.524, 0.0], [-9.567, 5.524, 0.0], [0.0, 0.0, 46.71]], "sites_fractional": [["Ga", 0.0027, 0.5062, 0.5992], ["Ga", 0.1679, 0.8374, 0.5996], ["Ga", 0.0011, 0.004, 0.5998], ["Ga", 0.1679, 0.3375, 0.6006], ["Ga", 0.3321, 0.6734, 0.5995], ["Ga", 0.3346, 0.1718, 0.6025], ["Ga", 0.4978, 0.5039, 0.5998], ["Ga", 0.667, 0.8416, 0.6024], ["Ga", 0.503, 0.0059, 0.5995], ["Ga", 0.669, 0.3374, 0.6], ["Ga", 0.836, 0.6733, 0.5989], ["Ga", 0.8359, 0.1725, 0.6026], ["N", 0.1663, 0.6718, 0.5854], ["N", 0.3338, 0.0058, 0.5873], ["N", 0.1688, 0.1699, 0.5872], ["N", 0.3331, 0.5063, 0.5867], ["N", 0.5012, 0.8376, 0.5864], ["N", 0.5009, 0.337, 0.587], ["N", 0.6667, 0.6729, 0.5879], ["N", 0.8348, 0.0059, 0.5874], ["N", 0.6714, 0.1723, 0.5867], ["N", 0.8344, 0.5052, 0.5866], ["N", 0.0017, 0.8382, 0.5859], ["N", 0.0016, 0.3372, 0.5872], ["Ga", 0.1667, 0.6673, 0.5444], ["Ga", 0.3334, 0.0012, 0.5453], ["Ga", 0.1674, 0.167, 0.5454], ["Ga", 0.333, 0.5007, 0.545], ["Ga", 0.5005, 0.8338, 0.545], ["Ga", 0.4998, 0.3332, 0.5453], ["Ga", 0.6664, 0.668, 0.5454], ["Ga", 0.8332, 0.0009, 0.5456], ["Ga", 0.668, 0.1674, 0.5451], ["Ga", 0.8333, 0.5004, 0.5448], ["Ga", 0.0005, 0.8341, 0.5446], ["Ga", 0.9999, 0.3331, 0.5454], ["N", 0.0, 0.5, 0.5314], ["N", 0.1667, 0.8333, 0.5314], ["N", 0.0, 0.0, 0.5314], ["N", 0.1667, 0.3333, 0.5314], ["N", 0.3333, 0.6667, 0.5314], ["N", 0.3333, 0.1667, 0.5314], ["N", 0.5, 0.5, 0.5314], ["N", 0.6667, 0.8333, 0.5314], ["N", 0.5, 0.0, 0.5314], ["N", 0.6667, 0.3333, 0.5314], ["N", 0.8333, 0.6667, 0.5314], ["N", 0.8333, 0.1667, 0.5314], ["Ga", 0.0, 0.5, 0.4895], ["Ga", 0.1667, 0.8333, 0.4895], ["Ga", 0.0, 0.0, 0.4895], ["Ga", 0.1667, 0.3333, 0.4895], ["Ga", 0.3333, 0.6667, 0.4895], ["Ga", 0.3333, 0.1667, 0.4895], ["Ga", 0.5, 0.5, 0.4895], ["Ga", 0.6667, 0.8333, 0.4895], ["Ga", 0.5, 0.0, 0.4895], ["Ga", 0.6667, 0.3333, 0.4895], ["Ga", 0.8333, 0.6667, 0.4895], ["Ga", 0.8333, 0.1667, 0.4895], ["N", 0.1667, 0.6667, 0.4758], ["N", 0.3333, 1.0, 0.4758], ["N", 0.1667, 0.1667, 0.4758], ["N", 0.3333, 0.5, 0.4758], ["N", 0.5, 0.8333, 0.4758], ["N", 0.5, 0.3333, 0.4758], ["N", 0.6667, 0.6667, 0.4758], ["N", 0.8333, 1.0, 0.4758], ["N", 0.6667, 0.1667, 0.4758], ["N", 0.8333, 0.5, 0.4758], ["N", 0.0, 0.8333, 0.4758], ["N", 1.0, 0.3333, 0.4758], ["Ga", 0.1667, 0.6667, 0.4339], ["Ga", 0.3333, 1.0, 0.4339], ["Ga", 0.1667, 0.1667, 0.4339], ["Ga", 0.3333, 0.5, 0.4339], ["Ga", 0.5, 0.8333, 0.4339], ["Ga", 0.5, 0.3333, 0.4339], ["Ga", 0.6667, 0.6667, 0.4339], ["Ga", 0.8333, 1.0, 0.4339], ["Ga", 0.6667, 0.1667, 0.4339], ["Ga", 0.8333, 0.5, 0.4339], ["Ga", 0.0, 0.8333, 0.4339], ["Ga", 1.0, 0.3333, 0.4339], ["N", 0.0, 0.5, 0.4202], ["N", 0.1667, 0.8333, 0.4202], ["N", 0.0, 0.0, 0.4202], ["N", 0.1667, 0.3333, 0.4202], ["N", 0.3333, 0.6667, 0.4202], ["N", 0.3333, 0.1667, 0.4202], ["N", 0.5, 0.5, 0.4202], ["N", 0.6667, 0.8333, 0.4202], ["N", 0.5, 0.0, 0.4202], ["N", 0.6667, 0.3333, 0.4202], ["N", 0.8333, 0.6667, 0.4202], ["N", 0.8333, 0.1667, 0.4202], ["Ga", 0.0, 0.5, 0.3783], ["Ga", 0.1667, 0.8333, 0.3783], ["Ga", 0.0, 0.0, 0.3783], ["Ga", 0.1667, 0.3333, 0.3783], ["Ga", 0.3333, 0.6667, 0.3783], ["Ga", 0.3333, 0.1667, 0.3783], ["Ga", 0.5, 0.5, 0.3783], ["Ga", 0.6667, 0.8333, 0.3783], ["Ga", 0.5, 0.0, 0.3783], ["Ga", 0.6667, 0.3333, 0.3783], ["Ga", 0.8333, 0.6667, 0.3783], ["Ga", 0.8333, 0.1667, 0.3783], ["N", 0.1667, 0.6667, 0.3646], ["N", 0.3333, 1.0, 0.3646], ["N", 0.1667, 0.1667, 0.3646], ["N", 0.3333, 0.5, 0.3646], ["N", 0.5, 0.8333, 0.3646], ["N", 0.5, 0.3333, 0.3646], ["N", 0.6667, 0.6667, 0.3646], ["N", 0.8333, 1.0, 0.3646], ["N", 0.6667, 0.1667, 0.3646], ["N", 0.8333, 0.5, 0.3646], ["N", 0.0, 0.8333, 0.3646], ["N", 1.0, 0.3333, 0.3646], ["H", 0.3333, 1.0, 0.3427], ["H", 0.1667, 0.1667, 0.3427], ["H", 0.3333, 0.5, 0.3427], ["H", 0.5, 0.8333, 0.3427], ["H", 0.6667, 0.6667, 0.3427], ["H", 0.6667, 0.1667, 0.3427], ["H", 0.8333, 0.5, 0.3427], ["H", 0.0, 0.8333, 0.3427], ["H", 1.0, 0.3333, 0.3427], ["Ga", 0.0057, 0.5032, 0.0001], ["Ga", 0.1717, 0.8314, 0.9993], ["Ga", 0.0058, 0.0023, 0.9998], ["Ga", 0.1725, 0.3359, 0.003], ["Ga", 0.3363, 0.6613, 0.9971], ["Ga", 0.3386, 0.1654, 0.9999], ["Ga", 0.5026, 0.4971, 0.0021], ["Ga", 0.6676, 0.8306, 0.0008], ["Ga", 0.5025, 0.0, 0.9983], ["Ga", 0.6699, 0.3339, 0.9994], ["Ga", 0.8334, 0.6692, 0.9999], ["Ga", 0.8403, 0.1675, 0.0002], ["N", 0.1742, 0.6666, 0.0132], ["N", 0.3372, 0.9981, 0.0135], ["N", 0.1722, 0.1662, 0.014], ["N", 0.3383, 0.5018, 0.0152], ["N", 0.4999, 0.8321, 0.0122], ["N", 0.5042, 0.3312, 0.0144], ["N", 0.6675, 0.6661, 0.0145], ["N", 0.8364, 0.9985, 0.0134], ["N", 0.6711, 0.1662, 0.013], ["N", 0.8348, 0.5026, 0.013], ["N", 0.0031, 0.8338, 0.0134], ["N", 0.0031, 0.3335, 0.0144], ["Ga", 0.1684, 0.6668, 0.0549], ["Ga", 0.3339, 0.9994, 0.0551], ["Ga", 0.1677, 0.1661, 0.0557], ["Ga", 0.3343, 0.5014, 0.0561], ["Ga", 0.499, 0.8329, 0.0546], ["Ga", 0.5006, 0.3327, 0.0557], ["Ga", 0.6671, 0.6667, 0.056], ["Ga", 0.834, 1.0, 0.0554], ["Ga", 0.6669, 0.1664, 0.055], ["Ga", 0.8333, 0.5003, 0.0551], ["Ga", 0.0006, 0.8333, 0.0552], ["Ga", 1.0, 0.3334, 0.0559], ["N", 0.0, 0.5, 0.0693], ["N", 0.1667, 0.8333, 0.0693], ["N", 0.0, 0.0, 0.0693], ["N", 0.1667, 0.3333, 0.0693], ["N", 0.3333, 0.6667, 0.0693], ["N", 0.3333, 0.1667, 0.0693], ["N", 0.5, 0.5, 0.0693], ["N", 0.6667, 0.8333, 0.0693], ["N", 0.5, 0.0, 0.0693], ["N", 0.6667, 0.3333, 0.0693], ["N", 0.8333, 0.6667, 0.0693], ["N", 0.8333, 0.1667, 0.0693], ["Ga", 0.0, 0.5, 0.1112], ["Ga", 0.1667, 0.8333, 0.1112], ["Ga", 0.0, 0.0, 0.1112], ["Ga", 0.1667, 0.3333, 0.1112], ["Ga", 0.3333, 0.6667, 0.1112], ["Ga", 0.3333, 0.1667, 0.1112], ["Ga", 0.5, 0.5, 0.1112], ["Ga", 0.6667, 0.8333, 0.1112], ["Ga", 0.5, 0.0, 0.1112], ["Ga", 0.6667, 0.3333, 0.1112], ["Ga", 0.8333, 0.6667, 0.1112], ["Ga", 0.8333, 0.1667, 0.1112], ["N", 0.1667, 0.6667, 0.1249], ["N", 0.3333, 1.0, 0.1249], ["N", 0.1667, 0.1667, 0.1249], ["N", 0.3333, 0.5, 0.1249], ["N", 0.5, 0.8333, 0.1249], ["N", 0.5, 0.3333, 0.1249], ["N", 0.6667, 0.6667, 0.1249], ["N", 0.8333, 1.0, 0.1249], ["N", 0.6667, 0.1667, 0.1249], ["N", 0.8333, 0.5, 0.1249], ["N", 0.0, 0.8333, 0.1249], ["N", 1.0, 0.3333, 0.1249], ["Ga", 0.1667, 0.6667, 0.1668], ["Ga", 0.3333, 1.0, 0.1668], ["Ga", 0.1667, 0.1667, 0.1668], ["Ga", 0.3333, 0.5, 0.1668], ["Ga", 0.5, 0.8333, 0.1668], ["Ga", 0.5, 0.3333, 0.1668], ["Ga", 0.6667, 0.6667, 0.1668], ["Ga", 0.8333, 1.0, 0.1668], ["Ga", 0.6667, 0.1667, 0.1668], ["Ga", 0.8333, 0.5, 0.1668], ["Ga", 0.0, 0.8333, 0.1668], ["Ga", 1.0, 0.3333, 0.1668], ["N", 0.0, 0.5, 0.1805], ["N", 0.1667, 0.8333, 0.1805], ["N", 0.0, 0.0, 0.1805], ["N", 0.1667, 0.3333, 0.1805], ["N", 0.3333, 0.6667, 0.1805], ["N", 0.3333, 0.1667, 0.1805], ["N", 0.5, 0.5, 0.1805], ["N", 0.6667, 0.8333, 0.1805], ["N", 0.5, 0.0, 0.1805], ["N", 0.6667, 0.3333, 0.1805], ["N", 0.8333, 0.6667, 0.1805], ["N", 0.8333, 0.1667, 0.1805], ["Ga", 0.0, 0.5, 0.2224], ["Ga", 0.1667, 0.8333, 0.2224], ["Ga", 0.0, 0.0, 0.2224], ["Ga", 0.1667, 0.3333, 0.2224], ["Ga", 0.3333, 0.6667, 0.2224], ["Ga", 0.3333, 0.1667, 0.2224], ["Ga", 0.5, 0.5, 0.2224], ["Ga", 0.6667, 0.8333, 0.2224], ["Ga", 0.5, 0.0, 0.2224], ["Ga", 0.6667, 0.3333, 0.2224], ["Ga", 0.8333, 0.6667, 0.2224], ["Ga", 0.8333, 0.1667, 0.2224], ["N", 0.1667, 0.6667, 0.2361], ["N", 0.3333, 1.0, 0.2361], ["N", 0.1667, 0.1667, 0.2361], ["N", 0.3333, 0.5, 0.2361], ["N", 0.5, 0.8333, 0.2361], ["N", 0.5, 0.3333, 0.2361], ["N", 0.6667, 0.6667, 0.2361], ["N", 0.8333, 1.0, 0.2361], ["N", 0.6667, 0.1667, 0.2361], ["N", 0.8333, 0.5, 0.2361], ["N", 0.0, 0.8333, 0.2361], ["N", 1.0, 0.3333, 0.2361], ["H", 0.3333, 1.0, 0.2579], ["H", 0.1667, 0.1667, 0.2579], ["H", 0.3333, 0.5, 0.2579], ["H", 0.5, 0.8333, 0.2579], ["H", 0.6667, 0.6667, 0.2579], ["H", 0.6667, 0.1667, 0.2579], ["H", 0.8333, 0.5, 0.2579], ["H", 0.0, 0.8333, 0.2579], ["H", 1.0, 0.3333, 0.2579], ["O", 0.5074, 0.6764, 0.8012], ["Sc", 0.5113, 0.177, 0.6643], ["O", 0.6566, 0.9517, 0.694], ["Sc", 0.3418, 0.2505, 0.8811], ["O", 0.5895, 0.9617, 0.8309], ["O", 0.292, 0.7409, 0.6891], ["O", 0.1632, 0.1747, 0.8013], ["O", 0.0548, 0.0695, 0.8992], ["O", 0.9142, 0.963, 0.7449], ["O", 0.8014, 0.499, 0.6872], ["O", 0.5274, 0.3503, 0.6877], ["O", 0.0245, 0.0184, 0.9596], ["O", 0.8728, 0.0537, 0.8619], ["O", 0.1969, 0.3418, 0.9639], ["Ti", 0.8633, 0.8077, 0.8203], ["O", 0.3476, 0.6218, 0.9584], ["O", 0.9516, 0.303, 0.8535], ["Ti", 0.3355, 0.3484, 0.6601], ["O", 0.487, 0.4921, 0.6396], ["Sc", 0.822, 0.3108, 0.7705], ["O", 0.1584, 0.8273, 0.9607], ["O", 0.6995, 0.7307, 0.8513], ["O", 0.6905, 0.2164, 0.6907], ["O", 0.3764, 0.1632, 0.9615], ["O", 0.9966, 0.4946, 0.9619], ["Ti", 0.5875, 0.5989, 0.7773], ["Sc", 0.1106, 0.3549, 0.7113], ["O", 0.1952, 0.2779, 0.8551], ["O", 0.0309, 0.3635, 0.7513], ["Ti", 0.9617, 0.5774, 0.7147], ["O", 0.6624, 0.8728, 0.6411], ["O", 0.3158, 0.7021, 0.6381], ["Sc", 0.3813, 0.2948, 0.7505], ["O", 0.8741, 0.7741, 0.9088], ["O", 0.0182, 0.841, 0.7985], ["O", 0.7059, 0.0949, 0.7482], ["Ti", 0.0509, 0.0549, 0.7181], ["O", 0.551, 0.6064, 0.9127], ["O", 0.4536, 0.1944, 0.9047], ["Sc", 0.6907, 0.012, 0.9382], ["O", 0.8961, 0.1771, 0.7914], ["O", 0.1962, 0.3358, 0.6392], ["O", 0.5254, 0.0174, 0.9578], ["O", 0.6907, 0.2119, 0.8527], ["O", 0.1398, 0.8193, 0.6394], ["O", 0.6801, 0.3428, 0.6397], ["Ti", 0.0325, 0.2246, 0.8742], ["Sc", 0.9384, 0.6557, 0.7736], ["Sc", 0.2153, 0.0198, 0.8071], ["O", 0.4617, 0.4289, 0.8569], ["O", 0.0113, 0.5149, 0.6388], ["Sc", 0.8347, 0.017, 0.6649], ["O", 0.3174, 0.1113, 0.7698], ["O", 0.1651, 0.2332, 0.7434], ["O", 0.6487, 0.651, 0.689], ["O", 0.2693, 0.3368, 0.9126], ["O", 0.9718, 0.2683, 0.908], ["O", 0.8209, 0.4088, 0.7343], ["Sc", 0.4835, 0.8619, 0.6634], ["O", 0.6497, 0.7629, 0.7547], ["Ti", 0.9863, 0.8294, 0.6589], ["O", 0.2887, 0.3835, 0.6948], ["Ti", 0.5117, 0.1728, 0.9398], ["Ti", 0.3611, 0.4799, 0.943], ["O", 0.0924, 0.6975, 0.7408], ["Ti", 0.605, 0.0614, 0.7138], ["O", 0.0381, 0.4819, 0.692], ["O", 0.672, 0.3182, 0.959], ["O", 0.4539, 0.6849, 0.8591], ["O", 0.3505, 0.193, 0.6428], ["O", 0.3461, 0.1463, 0.8398], ["O", 0.4387, 0.0057, 0.6905], ["Ti", 0.2935, 0.3352, 0.8192], ["Sc", 0.5091, 0.1067, 0.8319], ["O", 0.5004, 0.4849, 0.9628], ["Ti", 0.5802, 0.7933, 0.8307], ["Sc", 0.074, 0.1968, 0.9366], ["Ti", 0.4674, 0.0792, 0.7699], ["O", 0.2014, 0.4133, 0.802], ["O", 0.6212, 0.1887, 0.7947], ["Sc", 0.7968, 0.1247, 0.8308], ["O", 0.9179, 0.895, 0.6902], ["O", 0.6917, 0.1608, 0.9133], ["Sc", 0.2548, 0.8708, 0.7154], ["O", 0.9938, 0.1616, 0.6955], ["O", 0.7427, 0.8985, 0.9098], ["Ti", 0.5423, 0.5993, 0.8727], ["O", 0.3699, 0.9706, 0.8025], ["O", 0.9862, 0.9795, 0.6395], ["O", 0.185, 0.0139, 0.7118], ["O", 0.9021, 0.4866, 0.7903], ["Ti", 0.0829, 0.2769, 0.7774], ["O", 0.9726, 0.877, 0.8521], ["O", 0.4346, 0.4051, 0.7893], ["Ti", 0.1562, 0.667, 0.6614], ["Sc", 0.6641, 0.5303, 0.6626], ["Ti", 0.7112, 0.7405, 0.933], ["Sc", 0.0174, 0.8451, 0.9431], ["Ti", 0.6572, 0.4133, 0.7203], ["O", 0.0523, 0.7353, 0.6866], ["Sc", 0.7608, 0.7584, 0.7197], ["O", 0.4309, 0.9499, 0.7421], ["O", 0.7519, 0.6442, 0.7958], ["O", 0.541, 0.2432, 0.7401], ["Ti", 0.8079, 0.2804, 0.8839], ["O", 0.8419, 0.6875, 0.6395], ["O", 0.6644, 0.8318, 0.9606], ["Sc", 0.8494, 0.3573, 0.6638], ["O", 0.846, 0.4325, 0.9007], ["O", 0.5032, 0.0184, 0.6384], ["O", 0.8262, 0.7093, 0.9608], ["O", 0.7819, 0.9115, 0.8094], ["Sc", 0.8589, 0.352, 0.9402], ["O", 0.8342, 0.6379, 0.7344], ["O", 0.8579, 0.167, 0.9598], ["Sc", 0.7658, 0.9691, 0.767], ["O", 0.8516, 0.1866, 0.6425], ["O", 0.562, 0.4878, 0.7424], ["Ti", 0.9, 0.9192, 0.8842]]}, "structure_after_r2scan": {"lattice_angstrom": [[9.567, 5.524, 0.0], [-9.567, 5.524, 0.0], [0.0, 0.0, 46.71]], "sites_fractional": [["Ga", 0.9981, 0.5, 0.5995], ["Ga", 0.1636, 0.8325, 0.6], ["Ga", 0.9968, 0.9984, 0.6006], ["Ga", 0.1651, 0.3325, 0.6017], ["Ga", 0.3275, 0.6678, 0.5993], ["Ga", 0.3303, 0.1664, 0.6023], ["Ga", 0.4932, 0.498, 0.6002], ["Ga", 0.6612, 0.8345, 0.6023], ["Ga", 0.4989, 0.0, 0.5993], ["Ga", 0.6644, 0.3309, 0.5998], ["Ga", 0.8318, 0.6682, 0.599], ["Ga", 0.8321, 0.1663, 0.6023], ["N", 0.1616, 0.6669, 0.5856], ["N", 0.3297, 0.0007, 0.5874], ["N", 0.1642, 0.165, 0.5877], ["N", 0.3291, 0.5008, 0.587], ["N", 0.4967, 0.8321, 0.5863], ["N", 0.497, 0.332, 0.587], ["N", 0.6625, 0.667, 0.5879], ["N", 0.8304, 0.9994, 0.5876], ["N", 0.6677, 0.1667, 0.5866], ["N", 0.8305, 0.5002, 0.5868], ["N", 0.9978, 0.8335, 0.5863], ["N", 0.9991, 0.3323, 0.5876], ["Ga", 0.1661, 0.6669, 0.5445], ["Ga", 0.3327, 0.0005, 0.5454], ["Ga", 0.1667, 0.1665, 0.5456], ["Ga", 0.3325, 0.4999, 0.5452], ["Ga", 0.5001, 0.8332, 0.545], ["Ga", 0.4994, 0.3327, 0.5453], ["Ga", 0.6658, 0.6672, 0.5455], ["Ga", 0.8327, 0.0001, 0.5457], ["Ga", 0.6675, 0.1667, 0.5451], ["Ga", 0.833, 0.5, 0.5449], ["Ga", 0.0001, 0.8338, 0.5448], ["Ga", 1.0, 0.3326, 0.5456], ["N", 0.0, 0.5, 0.5314], ["N", 0.1667, 0.8333, 0.5314], ["N", 0.0, 0.0, 0.5314], ["N", 0.1667, 0.3333, 0.5314], ["N", 0.3333, 0.6667, 0.5314], ["N", 0.3333, 0.1667, 0.5314], ["N", 0.5, 0.5, 0.5314], ["N", 0.6667, 0.8333, 0.5314], ["N", 0.5, 0.0, 0.5314], ["N", 0.6667, 0.3333, 0.5314], ["N", 0.8333, 0.6667, 0.5314], ["N", 0.8333, 0.1667, 0.5314], ["Ga", 0.0, 0.5, 0.4895], ["Ga", 0.1667, 0.8333, 0.4895], ["Ga", 0.0, 0.0, 0.4895], ["Ga", 0.1667, 0.3333, 0.4895], ["Ga", 0.3333, 0.6667, 0.4895], ["Ga", 0.3333, 0.1667, 0.4895], ["Ga", 0.5, 0.5, 0.4895], ["Ga", 0.6667, 0.8333, 0.4895], ["Ga", 0.5, 0.0, 0.4895], ["Ga", 0.6667, 0.3333, 0.4895], ["Ga", 0.8333, 0.6667, 0.4895], ["Ga", 0.8333, 0.1667, 0.4895], ["N", 0.1667, 0.6667, 0.4758], ["N", 0.3333, 1.0, 0.4758], ["N", 0.1667, 0.1667, 0.4758], ["N", 0.3333, 0.5, 0.4758], ["N", 0.5, 0.8333, 0.4758], ["N", 0.5, 0.3333, 0.4758], ["N", 0.6667, 0.6667, 0.4758], ["N", 0.8333, 1.0, 0.4758], ["N", 0.6667, 0.1667, 0.4758], ["N", 0.8333, 0.5, 0.4758], ["N", 0.0, 0.8333, 0.4758], ["N", 1.0, 0.3333, 0.4758], ["Ga", 0.1667, 0.6667, 0.4339], ["Ga", 0.3333, 1.0, 0.4339], ["Ga", 0.1667, 0.1667, 0.4339], ["Ga", 0.3333, 0.5, 0.4339], ["Ga", 0.5, 0.8333, 0.4339], ["Ga", 0.5, 0.3333, 0.4339], ["Ga", 0.6667, 0.6667, 0.4339], ["Ga", 0.8333, 1.0, 0.4339], ["Ga", 0.6667, 0.1667, 0.4339], ["Ga", 0.8333, 0.5, 0.4339], ["Ga", 0.0, 0.8333, 0.4339], ["Ga", 1.0, 0.3333, 0.4339], ["N", 0.0, 0.5, 0.4202], ["N", 0.1667, 0.8333, 0.4202], ["N", 0.0, 0.0, 0.4202], ["N", 0.1667, 0.3333, 0.4202], ["N", 0.3333, 0.6667, 0.4202], ["N", 0.3333, 0.1667, 0.4202], ["N", 0.5, 0.5, 0.4202], ["N", 0.6667, 0.8333, 0.4202], ["N", 0.5, 0.0, 0.4202], ["N", 0.6667, 0.3333, 0.4202], ["N", 0.8333, 0.6667, 0.4202], ["N", 0.8333, 0.1667, 0.4202], ["Ga", 0.0, 0.5, 0.3783], ["Ga", 0.1667, 0.8333, 0.3783], ["Ga", 0.0, 0.0, 0.3783], ["Ga", 0.1667, 0.3333, 0.3783], ["Ga", 0.3333, 0.6667, 0.3783], ["Ga", 0.3333, 0.1667, 0.3783], ["Ga", 0.5, 0.5, 0.3783], ["Ga", 0.6667, 0.8333, 0.3783], ["Ga", 0.5, 0.0, 0.3783], ["Ga", 0.6667, 0.3333, 0.3783], ["Ga", 0.8333, 0.6667, 0.3783], ["Ga", 0.8333, 0.1667, 0.3783], ["N", 0.1667, 0.6667, 0.3646], ["N", 0.3333, 1.0, 0.3646], ["N", 0.1667, 0.1667, 0.3646], ["N", 0.3333, 0.5, 0.3646], ["N", 0.5, 0.8333, 0.3646], ["N", 0.5, 0.3333, 0.3646], ["N", 0.6667, 0.6667, 0.3646], ["N", 0.8333, 1.0, 0.3646], ["N", 0.6667, 0.1667, 0.3646], ["N", 0.8333, 0.5, 0.3646], ["N", 0.0, 0.8333, 0.3646], ["N", 1.0, 0.3333, 0.3646], ["H", 0.3333, 1.0, 0.3427], ["H", 0.1667, 0.1667, 0.3427], ["H", 0.3333, 0.5, 0.3427], ["H", 0.5, 0.8333, 0.3427], ["H", 0.6667, 0.6667, 0.3427], ["H", 0.6667, 0.1667, 0.3427], ["H", 0.8333, 0.5, 0.3427], ["H", 0.0, 0.8333, 0.3427], ["H", 1.0, 0.3333, 0.3427], ["Ga", 0.0034, 0.5032, 0.9995], ["Ga", 0.1718, 0.8327, 0.9996], ["Ga", 0.0054, 0.0046, 0.9995], ["Ga", 0.1707, 0.3366, 0.003], ["Ga", 0.3354, 0.6629, 0.9979], ["Ga", 0.3379, 0.1664, 0.0007], ["Ga", 0.5004, 0.4969, 0.0027], ["Ga", 0.6673, 0.8328, 0.0008], ["Ga", 0.5015, 0.001, 0.9986], ["Ga", 0.668, 0.3343, 0.9991], ["Ga", 0.8332, 0.6708, 0.9999], ["Ga", 0.8392, 0.1693, 0.9997], ["N", 0.1719, 0.6664, 0.0132], ["N", 0.337, 0.9991, 0.0139], ["N", 0.1714, 0.1676, 0.014], ["N", 0.3367, 0.5021, 0.0154], ["N", 0.4998, 0.8335, 0.0124], ["N", 0.5039, 0.3319, 0.0147], ["N", 0.6667, 0.6673, 0.0142], ["N", 0.8365, 0.0008, 0.0132], ["N", 0.6705, 0.1675, 0.0128], ["N", 0.8332, 0.5033, 0.0128], ["N", 0.0029, 0.8359, 0.0132], ["N", 0.0017, 0.3346, 0.0142], ["Ga", 0.1678, 0.6666, 0.0549], ["Ga", 0.334, 0.9995, 0.0554], ["Ga", 0.1674, 0.1663, 0.0557], ["Ga", 0.3338, 0.5012, 0.0563], ["Ga", 0.499, 0.8332, 0.0548], ["Ga", 0.5008, 0.3327, 0.0559], ["Ga", 0.6671, 0.667, 0.0559], ["Ga", 0.8342, 0.0005, 0.0553], ["Ga", 0.6669, 0.1667, 0.0549], ["Ga", 0.833, 0.5004, 0.0549], ["Ga", 0.0006, 0.8338, 0.0551], ["Ga", 0.9996, 0.3336, 0.0557], ["N", 0.0, 0.5, 0.0693], ["N", 0.1667, 0.8333, 0.0693], ["N", 0.0, 0.0, 0.0693], ["N", 0.1667, 0.3333, 0.0693], ["N", 0.3333, 0.6667, 0.0693], ["N", 0.3333, 0.1667, 0.0693], ["N", 0.5, 0.5, 0.0693], ["N", 0.6667, 0.8333, 0.0693], ["N", 0.5, 0.0, 0.0693], ["N", 0.6667, 0.3333, 0.0693], ["N", 0.8333, 0.6667, 0.0693], ["N", 0.8333, 0.1667, 0.0693], ["Ga", 0.0, 0.5, 0.1112], ["Ga", 0.1667, 0.8333, 0.1112], ["Ga", 0.0, 0.0, 0.1112], ["Ga", 0.1667, 0.3333, 0.1112], ["Ga", 0.3333, 0.6667, 0.1112], ["Ga", 0.3333, 0.1667, 0.1112], ["Ga", 0.5, 0.5, 0.1112], ["Ga", 0.6667, 0.8333, 0.1112], ["Ga", 0.5, 0.0, 0.1112], ["Ga", 0.6667, 0.3333, 0.1112], ["Ga", 0.8333, 0.6667, 0.1112], ["Ga", 0.8333, 0.1667, 0.1112], ["N", 0.1667, 0.6667, 0.1249], ["N", 0.3333, 1.0, 0.1249], ["N", 0.1667, 0.1667, 0.1249], ["N", 0.3333, 0.5, 0.1249], ["N", 0.5, 0.8333, 0.1249], ["N", 0.5, 0.3333, 0.1249], ["N", 0.6667, 0.6667, 0.1249], ["N", 0.8333, 1.0, 0.1249], ["N", 0.6667, 0.1667, 0.1249], ["N", 0.8333, 0.5, 0.1249], ["N", 0.0, 0.8333, 0.1249], ["N", 1.0, 0.3333, 0.1249], ["Ga", 0.1667, 0.6667, 0.1668], ["Ga", 0.3333, 1.0, 0.1668], ["Ga", 0.1667, 0.1667, 0.1668], ["Ga", 0.3333, 0.5, 0.1668], ["Ga", 0.5, 0.8333, 0.1668], ["Ga", 0.5, 0.3333, 0.1668], ["Ga", 0.6667, 0.6667, 0.1668], ["Ga", 0.8333, 1.0, 0.1668], ["Ga", 0.6667, 0.1667, 0.1668], ["Ga", 0.8333, 0.5, 0.1668], ["Ga", 0.0, 0.8333, 0.1668], ["Ga", 1.0, 0.3333, 0.1668], ["N", 0.0, 0.5, 0.1805], ["N", 0.1667, 0.8333, 0.1805], ["N", 0.0, 0.0, 0.1805], ["N", 0.1667, 0.3333, 0.1805], ["N", 0.3333, 0.6667, 0.1805], ["N", 0.3333, 0.1667, 0.1805], ["N", 0.5, 0.5, 0.1805], ["N", 0.6667, 0.8333, 0.1805], ["N", 0.5, 0.0, 0.1805], ["N", 0.6667, 0.3333, 0.1805], ["N", 0.8333, 0.6667, 0.1805], ["N", 0.8333, 0.1667, 0.1805], ["Ga", 0.0, 0.5, 0.2224], ["Ga", 0.1667, 0.8333, 0.2224], ["Ga", 0.0, 0.0, 0.2224], ["Ga", 0.1667, 0.3333, 0.2224], ["Ga", 0.3333, 0.6667, 0.2224], ["Ga", 0.3333, 0.1667, 0.2224], ["Ga", 0.5, 0.5, 0.2224], ["Ga", 0.6667, 0.8333, 0.2224], ["Ga", 0.5, 0.0, 0.2224], ["Ga", 0.6667, 0.3333, 0.2224], ["Ga", 0.8333, 0.6667, 0.2224], ["Ga", 0.8333, 0.1667, 0.2224], ["N", 0.1667, 0.6667, 0.2361], ["N", 0.3333, 1.0, 0.2361], ["N", 0.1667, 0.1667, 0.2361], ["N", 0.3333, 0.5, 0.2361], ["N", 0.5, 0.8333, 0.2361], ["N", 0.5, 0.3333, 0.2361], ["N", 0.6667, 0.6667, 0.2361], ["N", 0.8333, 1.0, 0.2361], ["N", 0.6667, 0.1667, 0.2361], ["N", 0.8333, 0.5, 0.2361], ["N", 0.0, 0.8333, 0.2361], ["N", 1.0, 0.3333, 0.2361], ["H", 0.3333, 1.0, 0.2579], ["H", 0.1667, 0.1667, 0.2579], ["H", 0.3333, 0.5, 0.2579], ["H", 0.5, 0.8333, 0.2579], ["H", 0.6667, 0.6667, 0.2579], ["H", 0.6667, 0.1667, 0.2579], ["H", 0.8333, 0.5, 0.2579], ["H", 0.0, 0.8333, 0.2579], ["H", 1.0, 0.3333, 0.2579], ["O", 0.4832, 0.6551, 0.8037], ["Sc", 0.4991, 0.1583, 0.6641], ["O", 0.6352, 0.9219, 0.6946], ["Sc", 0.3217, 0.2465, 0.8839], ["O", 0.5696, 0.9465, 0.8309], ["O", 0.2744, 0.7222, 0.6889], ["O", 0.1159, 0.1326, 0.8004], ["O", 0.065, 0.084, 0.8968], ["O", 0.8849, 0.9428, 0.7447], ["O", 0.7907, 0.4795, 0.6863], ["O", 0.5134, 0.3295, 0.6862], ["O", 0.0235, 0.0224, 0.9591], ["O", 0.8671, 0.0545, 0.8614], ["O", 0.1866, 0.3431, 0.9638], ["Ti", 0.8399, 0.7885, 0.8206], ["O", 0.3457, 0.6261, 0.9593], ["O", 0.9301, 0.2984, 0.8517], ["Ti", 0.3309, 0.3345, 0.6612], ["O", 0.4815, 0.4809, 0.6399], ["Sc", 0.7962, 0.2891, 0.7691], ["O", 0.1633, 0.8315, 0.961], ["O", 0.6887, 0.7184, 0.8517], ["O", 0.6785, 0.1894, 0.6893], ["O", 0.3688, 0.161, 0.9622], ["O", 0.9856, 0.4915, 0.9615], ["Ti", 0.558, 0.577, 0.7789], ["Sc", 0.093, 0.331, 0.7112], ["O", 0.1927, 0.29, 0.8543], ["O", 0.9964, 0.3297, 0.7492], ["Ti", 0.9419, 0.5529, 0.7146], ["O", 0.6488, 0.8539, 0.6413], ["O", 0.3057, 0.69, 0.6378], ["Sc", 0.358, 0.2775, 0.7474], ["O", 0.8854, 0.7873, 0.9087], ["O", 0.9908, 0.8115, 0.7979], ["O", 0.6787, 0.0732, 0.748], ["Ti", 0.026, 0.0327, 0.7184], ["O", 0.5601, 0.6172, 0.9157], ["O", 0.4264, 0.1723, 0.9054], ["Sc", 0.6866, 0.0142, 0.9378], ["O", 0.8622, 0.1531, 0.7912], ["O", 0.1932, 0.3291, 0.6404], ["O", 0.5213, 0.0171, 0.9581], ["O", 0.6652, 0.1974, 0.8523], ["O", 0.1319, 0.8101, 0.6397], ["O", 0.6714, 0.3303, 0.6395], ["Ti", 0.022, 0.2315, 0.8719], ["Sc", 0.9099, 0.6287, 0.7735], ["Sc", 0.1858, 0.991, 0.8043], ["O", 0.4735, 0.4202, 0.8656], ["O", 0.001, 0.5023, 0.6391], ["Sc", 0.8194, 0.9995, 0.6646], ["O", 0.288, 0.0916, 0.7676], ["O", 0.1368, 0.2048, 0.7424], ["O", 0.6324, 0.5924, 0.694], ["O", 0.2648, 0.3435, 0.9135], ["O", 0.9646, 0.2706, 0.9063], ["O", 0.7925, 0.3967, 0.7344], ["Sc", 0.4678, 0.8451, 0.6629], ["O", 0.6219, 0.742, 0.7556], ["Ti", 0.9736, 0.817, 0.6603], ["O", 0.278, 0.3537, 0.6972], ["Ti", 0.4997, 0.1666, 0.94], ["Ti", 0.3553, 0.4821, 0.944], ["O", 0.0707, 0.6765, 0.7406], ["Ti", 0.5857, 0.0379, 0.713], ["O", 0.0169, 0.4554, 0.6932], ["O", 0.6633, 0.3155, 0.9588], ["O", 0.4458, 0.673, 0.8623], ["O", 0.3421, 0.181, 0.6425], ["O", 0.3225, 0.1506, 0.8338], ["O", 0.4217, 0.9864, 0.6899], ["Ti", 0.2608, 0.2872, 0.8171], ["Sc", 0.488, 0.101, 0.8293], ["O", 0.4857, 0.4734, 0.9638], ["Ti", 0.5601, 0.7766, 0.8324], ["Sc", 0.0661, 0.2001, 0.9359], ["Ti", 0.444, 0.0691, 0.7674], ["O", 0.1685, 0.3766, 0.7993], ["O", 0.5966, 0.1771, 0.793], ["Sc", 0.7744, 0.1106, 0.831], ["O", 0.8879, 0.8696, 0.6897], ["O", 0.6848, 0.1613, 0.913], ["Sc", 0.2314, 0.8471, 0.7153], ["O", 0.9741, 0.1393, 0.695], ["O", 0.7537, 0.911, 0.91], ["Ti", 0.5428, 0.5942, 0.8759], ["O", 0.3493, 0.9588, 0.8015], ["O", 0.9757, 0.9676, 0.6401], ["O", 0.1548, 0.9849, 0.7108], ["O", 0.8752, 0.4603, 0.7904], ["Ti", 0.0495, 0.2446, 0.7765], ["O", 0.9631, 0.877, 0.8504], ["O", 0.4043, 0.3796, 0.7892], ["Ti", 0.1433, 0.6574, 0.6602], ["Sc", 0.658, 0.5071, 0.6605], ["Ti", 0.7219, 0.7542, 0.9332], ["Sc", 0.0232, 0.8504, 0.9434], ["Ti", 0.6399, 0.4196, 0.7188], ["O", 0.0356, 0.7159, 0.6862], ["Sc", 0.7346, 0.7407, 0.7205], ["O", 0.4071, 0.9322, 0.7415], ["O", 0.7238, 0.6214, 0.7962], ["O", 0.5142, 0.2307, 0.7387], ["Ti", 0.7898, 0.2768, 0.8823], ["O", 0.8326, 0.6762, 0.6398], ["O", 0.6677, 0.8397, 0.9608], ["Sc", 0.8388, 0.3382, 0.6642], ["O", 0.8292, 0.4299, 0.899], ["O", 0.4953, 0.0046, 0.638], ["O", 0.8304, 0.7147, 0.9608], ["O", 0.7604, 0.8921, 0.8098], ["Sc", 0.8481, 0.3529, 0.9388], ["O", 0.8139, 0.6247, 0.7341], ["O", 0.8535, 0.1702, 0.959], ["Sc", 0.7361, 0.9468, 0.7677], ["O", 0.8415, 0.1715, 0.6421], ["O", 0.5362, 0.4725, 0.7437], ["Ti", 0.9078, 0.9282, 0.8835]]}, "definitions": "The barrier for holes is the channel's valence edge less the insulator's, and that for electrons is the insulator's conduction edge less the channel's. By our own rule, the glass's valence edge passes over one filled level for every 20 anions, which in oxides usually puts it 0.2 to 0.7 eV under the highest, and with nitrogen can put it further. Its conduction edge passes over up to as many empty levels that are spread over fewer than ten atoms.", "run_times": ["r²SCAN and HSE06 on the channel's crystal (4 atoms): 11 s on 16 vCPUs (Intel Xeon).", "melt, quench and vibrations of the glass with PET-MAD, 6 runs (110 atoms): 2,311 to 3,301 s each on 4 vCPUs (AMD EPYC).", "r²SCAN relaxation of the glass in the DFT code, 6 runs (110 atoms): 186 to 826 s each on 16 vCPUs (AMD EPYC, Intel Xeon).", "levels of the glass in the DFT code, once with HSE06 and twice with dielectric-dependent PBE0, 6 runs (110 atoms): 238 to 871 s each on 16 vCPUs (AMD EPYC, Intel Xeon).", "melt and quench of the insulator on the channel with PET-MAD, 10 runs (287 atoms): 750 to 1,687 s each on 16 vCPUs (AMD EPYC, Intel Xeon).", "r²SCAN relaxation of the stack in the DFT code, 10 runs (377 atoms): 358 to 1,179 s each on 16 vCPUs (AMD EPYC, Intel Xeon)."]}